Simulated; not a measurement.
{"formula": "BiVO2(SeO3)2", "space_group": "P2_1/c", "property": "a calculation that gave no result", "of": "a U for most anions' p and metals' d shells, and the gap", "method": {"name": "ACBN0, starting from the crystal as relaxed in r²SCAN", "program": "The DFT code for the ground state", "in_general": "ACBN0 gives most anions' p shells and most metals' filled or filling d shells a U, from their Hartree–Fock energy, self-consistently in PBEsol without spin–orbit coupling. Its orbitals aren't orthogonalised, which can change gaps by 1 eV. A magnet starts from its ground state's order, and its orbitals' states aren't searched. On 67 crystals, four magnetic, our tests missed measured gaps by 0.5 eV on average, and by up to 2.4. Our own scripts read the gaps from them."}, "notes": ["Its times may leave out other runs that it had begun."], "structure": {"cell": {"a": 6.836, "b": 7.13, "c": 27.323, "beta": 90.32}, "sites": [["Bi", "4e", 0.0726, 0.234, 0.2876], ["Bi", "4e", 0.3831, 0.7288, 0.3197], ["V", "4e", 0.3692, 0.0387, 0.5565], ["V", "4e", 0.394, 0.5216, 0.5583], ["Se", "4e", 0.0193, 0.2497, 0.4244], ["Se", "4e", 0.111, 0.2336, 0.1686], ["Se", "4e", 0.2096, 0.7488, 0.9565], ["Se", "4e", 0.4577, 0.7343, 0.1824], ["O", "4e", 0.0111, 0.5911, 0.8015], ["O", "4e", 0.0269, 0.564, 0.3033], ["O", "4e", 0.0424, 0.7373, 0.1352], ["O", "4e", 0.1065, 0.5617, 0.0522], ["O", "4e", 0.1122, 0.5586, 0.5561], ["O", "4e", 0.2006, 0.7443, 0.396], ["O", "4e", 0.3062, 0.2471, 0.0375], ["O", "4e", 0.3081, 0.2213, 0.2077], ["O", "4e", 0.3076, 0.7314, 0.2319], ["O", "4e", 0.3617, 0.5606, 0.4712], ["O", "4e", 0.3642, 0.558, 0.968], ["O", "4e", 0.3721, 0.0622, 0.3055], ["O", "4e", 0.373, 0.0947, 0.803], ["O", "4e", 0.4075, 0.0698, 0.6145], ["O", "4e", 0.4318, 0.0432, 0.1148], ["O", "4e", 0.4374, 0.7515, 0.5585]], "relaxed_in": "r²SCAN", "starting_structure": "a measured one from the Crystallography Open Database"}, "notes_on_the_results": {"notes": ["For this cell Octopus would need more memory than a run is given here."]}}